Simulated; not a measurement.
{"formula": "FeGa2(PO4)3", "space_group": "C2", "property": "dielectric response", "method": {"name": "r²SCAN+U (U = 2.5 eV on Fe) finite displacements for the vibrations and the Born charges, by forces and Berry phases, and HSE06 perturbation theory for the electronic permittivity, at 0 K, in its magnetic order", "program": "dft", "known_error": "In our tests of this method on magnetic insulators in which HSE06 gave a value, most of them with a U, the electronic permittivity was typically 5% from the measured one (12 crystals, whose mean errors reached 10%), and the static one typically 7% (15, many measured at room temperature, whose mean errors reached 21%)."}, "notes": ["Perturbation theory here doesn't take r²SCAN with spin, so the electronic permittivity is HSE06's, on the same structure.", "The indices and the reflectance, at normal incidence, hold well below the gap and above the vibrations, and the polarisability is by Clausius and Mossotti's relation. A single permittivity is a mean over directions, and the single index and the reflectance follow from the mean electronic permittivity. The principal indices are listed lowest first, and the birefringence is their spread.", "Tensors have x along a and y in the plane of a and b, and a Born tensor is that of the atom at its site's listed position, with a row for each direction of the field. An element's sites are numbered in the structure's order.", "The listed frequencies are harmonic, at Γ and transverse, with each degenerate set given once. Stability away from Γ wasn't calculated.", "The static permittivity is for a cell that keeps its shape, so it leaves out any part from a piezoelectric strain.", "The remaining notes are on the crystal's structure and ground state.", "In our tests on oxides, the gap in r²SCAN with a U missed measured ones by 0.5 eV on average, and was about as often too wide as too narrow.", "r²SCAN+U can choose the wrong magnetic order, or give one to a crystal that really has none."], "values": {"static_permittivity": 5.78, "electronic_permittivity": 2.68, "ionic_permittivity": 3.1, "refractive_index": 1.64, "principal_refractive_indices": [1.609, 1.645, 1.656], "birefringence": 0.047, "reflectance_below_the_gap": 0.058, "electronic_polarisability_Å3_per_formula_unit": 20.3, "static_permittivity_tensor": [[5.91, 0, 0], [0, 5.66, 0], [0, 0, 5.76]], "electronic_permittivity_tensor": [[2.73, 0, -0.02], [0, 2.59, 0], [-0.02, 0, 2.72]], "born_charges_e": [{"site": "Fe", "mean": 3.07, "tensor": [[3.52, 0, 0.44], [0, 2.68, 0], [-0.38, 0, 3.01]]}, {"site": "Ga", "mean": 3.07, "tensor": [[2.79, 0.27, -0.18], [0.3, 3.11, -0.3], [0.14, 0.29, 3.32]]}, {"site": "P1", "mean": 3.78, "tensor": [[3.92, 0, 0.67], [0, 3.34, 0], [-0.58, 0, 4.09]]}, {"site": "P2", "mean": 3.96, "tensor": [[4.1, 0.28, -0.61], [0.64, 3.8, -0.75], [0.4, 0.66, 3.98]]}, {"site": "O1", "mean": -1.71, "tensor": [[-1.68, -0.58, -0.72], [-0.41, -1.43, -0.57], [-0.53, -0.7, -2.01]]}, {"site": "O2", "mean": -1.79, "tensor": [[-2.22, -0.79, -0.77], [-0.84, -1.46, -0.52], [-0.79, -0.66, -1.69]]}, {"site": "O3", "mean": -1.73, "tensor": [[-2.14, 0.66, 0.62], [0.6, -1.36, -0.27], [0.82, -0.34, -1.7]]}, {"site": "O4", "mean": -1.78, "tensor": [[-2.38, 0.48, 1.18], [0.68, -1.18, -0.48], [0.93, -0.16, -1.79]]}, {"site": "O5", "mean": -1.72, "tensor": [[-1.12, 0, -0.06], [-0.15, -2.02, -0.92], [-0.36, -0.75, -2.01]]}, {"site": "O6", "mean": -1.72, "tensor": [[-1.07, 0, -0.01], [-0.02, -2.45, -0.59], [-0.13, -0.89, -1.65]]}], "infrared_active_frequencies_cm-1": [50, 90, 92, 111, 112, 123, 131, 140, 140, 176, 178, 188, 200, 236, 237, 288, 291, 304, 362, 363, 367, 389, 401, 415, 420, 442, 445, 448, 461, 469, 592, 593, 594, 638, 640, 648, 655, 662, 668, 1007, 1014, 1040, 1042, 1043, 1048, 1049, 1054, 1056, 1063, 1177, 1182], "permittivity_that_each_adds": [0.0, 0.15, 0.15, 0.0, 0.01, 0.0, 0.03, 0.03, 0.04, 0.06, 0.08, 0.0, 0.4, 0.13, 0.15, 0.0, 0.02, 0.01, 0.29, 0.23, 0.06, 0.02, 0.04, 0.16, 0.0, 0.05, 0.01, 0.01, 0.0, 0.0, 0.02, 0.01, 0.08, 0.01, 0.03, 0.02, 0.01, 0.02, 0.0, 0.16, 0.06, 0.05, 0.05, 0.17, 0.03, 0.03, 0.1, 0.01, 0.07, 0.0, 0.0], "other_optical_frequencies_cm-1": [], "highest_polar_longitudinal_frequency_cm-1": 1191}, "structure": {"cell": {"a": 8.647, "b": 4.902, "c": 11.158, "beta": 90.45}, "sites": [["Fe", "2a", 0, -0.0052, 0], ["Ga", "4c", 0.2304, 0.3174, 0.6643], ["P", "2b", 0, 0.0014, 0.5], ["P", "4c", 0.2273, 0.3177, 0.1705], ["O", "4c", 0.0491, 0.1829, 0.6058], ["O", "4c", 0.0701, 0.2051, 0.13], ["O", "4c", 0.1328, 0.816, 0.4596], ["O", "4c", 0.1599, 0.7906, 0.9345], ["O", "4c", 0.2081, 0.6635, 0.7203], ["O", "4c", 0.2055, 0.6178, 0.2061]], "relaxed_in": "r²SCAN+U (U = 2.5 eV on Fe)", "starting_structure": "a calculated one from the Materials Project"}, "ground_state": {"method": "r²SCAN+U", "program": "dft", "energy_above_hull_meV_per_atom": 6, "magnetic_order": "antiferromagnetic"}, "notes_on_the_results": {"notes": ["Of the 3.10 that the ions add to the mean permittivity, 0.40 comes from the vibration at 200 cm⁻¹ (kinetic energy 72% O and 17% Ga) and 0.29 from that at 362 cm⁻¹ (57% O, 21% Ga, 11% Fe and 11% P). The lowest vibration that adds 0.1 or more is at 90 cm⁻¹ (54% O, 20% P, 14% Fe and 12% Ga), and adds 0.15. The polar vibrations' mean frequency, weighted by what each adds and taken over inverse squares, is 208 cm⁻¹.", "The lowest optical vibration's kinetic energy is 47% O, 26% Ga, 16% P and 11% Fe, and the highest one's 64% O and 36% P.", "For comparison, the crystal was relaxed again and calculated wholly in PBEsol, with a U of 3.5 eV on Fe. Its volume there is 1.2% larger. Its gap on the k-mesh is then 2.65 eV. That gives a mean electronic permittivity of 3.02 and a static one of 6.30, with the lowest vibration at 46 cm⁻¹. That relaxation, and any run in PBEsol with phonons or Berry phases, count in this record's times, but not in its values."]}, "run_times": {"this_property": ["r²SCAN+U finite-difference Γ-point phonons with their ground state (36 atoms, 25 k-points, spin-polarised): 18 min on 16 vCPUs (Intel Xeon).", "r²SCAN+U single point with Berry-phase polarisation, 55 runs (36 atoms, 75 k-points, spin-polarised): 29 s to 2.7 min each on 16 vCPUs, summing to 78 min.", "HSE06 single point (36 atoms, 6 k-points, spin-polarised): 60 s on 16 vCPUs (Intel Xeon).", "HSE06 DFPT permittivity and Born charges with their ground state (36 atoms, 6 k-points, further k-points of its own for the field's response, spin-polarised): 5.2 min on 32 vCPUs (Intel Xeon).", "PBEsol+U single point, 2 runs (36 atoms, spin-polarised): 10 s (25 k-points) and 31 s (96 k-points) on 16 vCPUs (AMD EPYC).", "PBEsol+U relaxation (36 atoms, 25 k-points, spin-polarised, 6 steps): 19 s on 16 vCPUs (AMD EPYC).", "PBEsol+U single point with band energies, 2 runs (36 atoms, 96 k-points, spin-polarised): 71 s (bands at 52 k-points) and 75 s (bands at 74 k-points) on 16 vCPUs (AMD EPYC).", "PBEsol+U DFPT Γ-point phonons, permittivity and Born charges with their ground state (36 atoms, 36 k-points, further k-points of its own for the field's response, spin-polarised): 7.2 min on 16 vCPUs (Intel Xeon).", "Together these used 31 vCPU-hours."]}}